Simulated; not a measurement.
{"formula": "Cu2WSe4", "space_group": "P-42m", "property": "second-order optical susceptibility", "method": {"name": "r²SCAN perturbation theory to third order, for the electrons at low frequency with the ions held, on the structure from r²SCAN+rVV10", "program": "The DFT code, with our own scripts for the figures over directions", "known_error": "In our tests on CdTe, ZnGeP₂, GaAs and ZnO, whose gaps in r²SCAN are under 1.5 eV, the largest entries were 1.2, 1.2, 1.35 and 3.2 times those measured with infrared light (ZnO's by Zu et al., arXiv:2304.14532), and a smaller entry was far rougher."}, "notes": ["The response has local fields but no excitons, and keeps r²SCAN's own gap, which is about 1.1 eV on its k-mesh, though a mesh can miss the band edges.", "d is half of χ⁽²⁾, in Voigt's notation with x, y and z along a, b and c. Symmetry, and Kleinman's at low frequency, gives the entries that aren't listed, and all change sign in the inverted crystal.", "A powder's d is Kurtz and Perry's root mean square over orientations, which ignores phase matching. The largest d is a size, without its sign.", "Miller's ratio is the powder's d over the cube of the mean linear susceptibility.", "Copper's filled 3d levels lie too high in r²SCAN, which often makes the gap far too narrow, so the electrons' response may be several times too large.", "A direction in square brackets is a lattice vector's.", "The values leave out spin–orbit coupling.", "The remaining notes are on the crystal's structure and ground state.", "r²SCAN+rVV10 puts Cu's and Ag's filled d levels too high, so such a compound's gap is typically 0.6 to 1.1 eV too narrow, and can close."], "caution": "The crystal's structure or ground state is in some doubt; see the notes after the results.", "structure": {"cell": {"a": 5.511, "c": 5.514}, "sites": [["Cu", "2e", 0.5, 0, 0], ["W", "1a", 0, 0, 0], ["Se", "4n", 0.2433, 0.2433, 0.2559]], "relaxed_in": "r²SCAN+rVV10", "starting_structure": "a calculated one from the Alexandria database"}, "values": {"powder_d_pm_per_V": 12.3, "largest_d_with_pump_and_harmonic_polarised_alike_pm_per_V": 16.8, "light_polarised_for_that_d": "along [111]", "d_pm_per_V": {"d14": 14.6}, "refractive_indices_for_light_polarised": {"across c": 2.706, "along c": 2.295}, "miller_ratio_pm_per_V": 0.069}, "ground_state": {"method": "r²SCAN+rVV10", "program": "dft", "energy_above_hull_meV_per_atom": 14, "magnetic_order": "none"}, "notes_on_the_results": {"notes": ["The remaining notes are on the crystal's structure and ground state.", "Another structure of this formula, one from the Materials Project in space group I-42m, lies 8 meV per atom below the crystal."]}, "run_times": {"this_property": ["r²SCAN DFPT Raman tensors and χ⁽²⁾ with their ground state (7 atoms, 4×4×4 k-mesh, 6×6×6 k-mesh for the density and further k-points of its own for the field's response): 80 s on 16 vCPUs (AMD EPYC)."]}}